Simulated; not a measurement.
{"formula": "CaGe2O5", "space_group": "Pbam", "property": "point defect", "of": {"defect": "O vacancy", "site": ["O", "4f", 0, 0.5, 0.2918]}, "method": {"name": "HSE06 supercell at one k-point, with the atoms held where r²SCAN left them after a search in PBEsol, and corrected for its size", "program": "VASP 6.6.1, with our DFT code for the band gap and the permittivities, and pydefect 0.10.1 for the correction", "known_error": "Seven anion vacancies' levels were 0.5 eV from measured ones on average."}, "notes": ["The remaining notes are on the crystal's structure and ground state.", "The measured crystal that matches it was made under high pressure, and may be only metastable at normal pressure.", "The gap in r²SCAN is typically 20 to 30% too narrow, by our tests."], "caution": "Some of these results are doubtful; see the notes after them.", "structure": {"cell": {"a": 7.314, "b": 8.294, "c": 5.722}, "sites": [["Ca", "4g", 0.1352, 0.3337, 0], ["Ge", "4e", 0, 0, 0.2466], ["Ge", "4h", 0.1086, 0.6458, 0.5], ["O", "4f", 0, 0.5, 0.2918], ["O", "4g", 0.1573, 0.0552, 0], ["O", "4h", 0.1567, 0.0719, 0.5], ["O", "8i", 0.1057, 0.7926, 0.2602]], "relaxed_in": "r²SCAN", "starting_structure": "a measured one from the Crystallography Open Database"}, "values": {"host_band_gap_eV": 4.88, "stable_charges": [2, 0], "further_charges_may_be_stable": true, "transition_levels": [{"charges": "+2/0", "above_valence_band_eV": 3.71, "below_conduction_band_eV": 1.17}]}, "ground_state": {"method": "r²SCAN", "program": "our DFT code", "energy_above_hull_meV_per_atom": 0, "magnetic_order": "none"}, "notes_on_the_results": {"notes": ["Charges from +2 to 0 were calculated, in a supercell of 128 atoms whose images lie 11.4 Å apart. There, at one mean-value k-point, away from Γ, VASP relaxed nine defect structures with PBEsol, and then, with r²SCAN, the best at each charge that the defect held. A relaxation stops, often at its first step in the second functional, once it is predicted to gain under 4 meV more in the first or 8 meV in the second, and that gain is counted. One that runs out of steps may have up to 50 meV left. The size correction (after Kumagai and Oba) uses a static permittivity of 9.2 to 10.8 by axis. Of three sites it is on the one that is lowest at a charge of +2, by 1.15 and 1.49 eV in PBEsol. Its other charges were started only there, and on another site its levels may differ. Of the four sites that O has, only three were calculated.", "VASP then ran HSE06 on three of the defect's structures and on the perfect cell, with the atoms held. Those are the states that were stable in r²SCAN or might become so, and the hybrid hasn't tested any other charge. The valence-band top is the perfect cell's highest level, moved by r²SCAN's step from its k-point to the true top, and the gap of 4.9 eV is HSE06's by our DFT code.", "As the Fermi level rises through the gap, the defect's charge goes from +2 to 0. (+2/0) lies 3.71 eV above the valence-band top and 1.17 eV below the conduction-band bottom. It takes more than one electron at once (negative U), and there the charge +1 lies 0.33 eV higher. No negative state was found to be stable in the gap.", "Counting from the valence-band top, the study from r²SCAN's energies, in the same gap, has (+2/0) at 3.58 eV.", "At a charge of +2, its 2 nearest Ge (at first 1.87 Å away) move about 0.25 Å outwards. At a charge of 0, its 2 nearest Ge (at first 1.87 Å away) move about 0.05 Å inwards.", "No run was made at a negative charge, since the search stops where PBEsol shows no level of the defect's own for more electrons, so such a state isn't ruled out.", "HSE06 often makes so wide a gap too narrow, by a few tenths of an eV or, in the widest, by over 2 eV, so levels may lie further from one edge or both than is given, and one just inside the true gap may be missed."]}, "run_times": {"this_property": ["Our DFT code, r²SCAN single point (32 atoms, 24 k-points): 15 s on 4 vCPUs (AMD EPYC).", "Our DFT code, HSE06 single point with band energies (32 atoms, 16 k-points, bands at 1 k-point): 75 s on 16 vCPUs (AMD EPYC).", "Our DFT code, r²SCAN single point with band energies (32 atoms, 60 k-points, bands at 4 k-points): 20 s on 4 vCPUs (AMD EPYC).", "Our DFT code, r²SCAN DFPT Γ-point phonons, permittivity and Born charges with their ground state (32 atoms, 24 k-points, further k-points of its own for the field's response): 90 s on 16 vCPUs (AMD EPYC).", "pydefect, finite-size charge corrections, 10 runs: 2 to 3 s each on 4 vCPUs, summing to 25 s.", "Its runs, timed or not, include those on the perfect crystal, and the semilocal search for the defect's structures."]}}